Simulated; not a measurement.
{"formula": "CaBi2O4", "space_group": "C2/c", "property": "surface energy and band edges", "of": {"face": "(1 1 0)", "termination": "Bi, with CaO3 at 0.46 Å beneath it as cut"}, "method": {"name": "r²SCAN on a slab, with HSE06 for the band edges that are marked so", "program": "dft", "known_error": "In our tests on ten faces, ionisation energies were on average 0.4 eV off in HSE06 and 0.8 in r²SCAN, and up to 1.1 and 1.7 too low (MgO), and seven faces' affinities 0.3 and 0.4 eV off on average, and up to 0.9 and 1.2; the surface energy is untested."}, "notes": ["The cut breaks 3.6 Bi–O (2.32 to 2.33 Å) and 3.6 Ca–O (2.36 to 2.87 Å) bonds per nm², for the two new faces together.", "The slab is bare and stoichiometric. A learned potential (PET-OMat) chose its cut and starting positions, from which r²SCAN relaxed it, with its middle held. A reconstruction may have been missed.", "The remaining notes are on the crystal's structure and ground state.", "With spin–orbit coupling a gap in r²SCAN is usually too narrow, so it needn't be nearer the real one than the gap without."], "caution": "The crystal's structure or ground state is in some doubt; see the notes after the results.", "structure": {"cell": {"a": 16.814, "b": 11.64, "c": 12.342, "beta": 125.02}, "sites": [["Ca", "8f", 0.0469, 0.1007, 0.4188], ["Ca", "8f", 0.2066, 0.2129, 0.3365], ["Bi", "8f", 0.0624, 0.4065, 0.4395], ["Bi", "8f", 0.0844, 0.26, 0.9888], ["Bi", "8f", 0.1472, 0.0976, 0.7683], ["Bi", "8f", 0.1911, 0.4618, 0.7844], ["O", "8f", 0.004, 0.1069, 0.9242], ["O", "8f", 0.0597, 0.3657, 0.6054], ["O", "8f", 0.0644, 0.2834, 0.1392], ["O", "8f", 0.1019, 0.062, 0.2844], ["O", "8f", 0.1452, 0.2722, 0.4532], ["O", "8f", 0.1873, 0.0826, 0.6356], ["O", "8f", 0.2002, 0.4899, 0.6216], ["O", "8f", 0.2239, 0.1844, 0.1595]], "relaxed_in": "r²SCAN", "starting_structure": "a calculated one from the Materials Project", "slab": {"atoms": 168, "thickness_A": 26.7, "surface_cell": {"a": 10.22, "b": 11.74, "gamma": 68.0}}}, "values": {"surface_energy_J_per_m2": 0.31, "ionisation_energy_eV": 4.94, "electron_affinity_eV": 1.91, "ionisation_energy_hse06_eV": 5.37, "electron_affinity_hse06_eV": 1.7, "gap_at_face_eV": 3.03, "tensile_surface_stress_averaged_over_directions_N_per_m": 0.3, "outer_atoms_move_out_from_slab_middle_A": {"Bi": -0.05}}, "ground_state": {"method": "r²SCAN", "program": "dft", "energy_above_hull_meV_per_atom": 0, "magnetic_order": "none"}, "notes_on_the_results": {"notes": ["The values leave out spin–orbit coupling, which takes the crystal's gap from 3.03 to 2.91 eV, and can move both band edges.", "The remaining notes are on the crystal's structure and ground state.", "Learned potentials relaxed some other structures of this formula and put them higher, and DFT didn't calculate them, so one may still be lower.", "The ground state's band edges weren't searched for again with spin–orbit coupling, so its gap with that may be too wide.", "Without spin–orbit coupling, a wide gap in r²SCAN of an oxide of Bi is typically within about 10% of the measured edge of absorption."]}, "run_times": {"this_property": ["The learned potential PET-OMat, first guess at the structure, which DFT may not use (56 atoms): 15 s on 4 vCPUs (AMD EPYC).", "The learned potential PET-OMat, screening and relaxations of candidate slabs, 4 runs: from 2.9 min (at most 128 atoms, 1 face) to 8.1 min (at most 200 atoms, 3 faces) on 16 vCPUs, summing to 23 min.", "r²SCAN relaxation in a fixed cell, 6 runs (4 k-points, cell with vacuum): from 2.0 min (112 atoms, 6 steps) to 3.8 min (168 atoms, 6 steps) on 16 vCPUs (AMD EPYC), summing to 17 min.", "r²SCAN single point, 12 runs: from 19 s (56 atoms, 12 k-points) to 2.9 min (168 atoms, 4 k-points, cell with vacuum) on 16 vCPUs (AMD EPYC), summing to 14 min.", "r²SCAN single point with band energies, 4 runs: from 15 s (56 atoms, 9 k-points, bands at 1 k-point) to 6.1 min (168 atoms, 4 k-points, bands at 14 k-points, cell with vacuum) on 16 vCPUs (AMD EPYC), summing to 17 min.", "HSE06 single point with band energies (56 atoms, 9 k-points, bands at 1 k-point): 51 s on 32 vCPUs (AMD EPYC).", "HSE06 single point, 3 runs (112 atoms, cell with vacuum): from 56 min (2 k-points) to 3.6 h (4 k-points) on 32 vCPUs (Intel Xeon), summing to 7.8 h.", "Together these used 267 vCPU-hours.", "These runs were for 3 cuts of its faces together."]}}